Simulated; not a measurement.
{"formula": "Ba2Mg2B2TeO10", "space_group": "Cmce", "property": "lattice thermal conductivity", "of": {"temperature_K": 300}, "method": {"name": "the phonons' Boltzmann equation with three-phonon, four-phonon and isotope scattering, and wave-like tunnelling between branches, on forces from r²SCAN", "program": "The DFT code, phono3py 4.13 and FourPhonon 1.3, with our own scripts for the force constants", "known_error": "In our test of r²SCAN near 300 K on 44 crystals that are bonded in three dimensions, it lay typically 13% above single crystals' measured values and 50% above polycrystals', and one in ten was off by a factor of 2."}, "notes": ["The crystal is taken as perfectly ordered, and any mixing of its elements on one kind of site, as in a solid solution, would usually lower the conductivity, and greatly if their masses differ widely.", "The conductivity is a mean over directions, for the perfect lattice as it is at 0 K, whether or not that survives to this temperature.", "The force constants were fitted to the forces in 44 randomly displaced supercells, with Born charges found by perturbation theory with r²SCAN.", "The strongest bonds set the cubic forces' share, which says little of a loosely held atom.", "The carriers' medians are weighted by the heat that each mode carries, and that of the free path needn't be the product of the other two. These medians follow whichever modes still carry the heat, so more scattering can raise them.", "Branches are counted from the lowest at each wavevector.", "The phonons' mesh has 126 wavevectors, and a listed mode's share of the heat is that of all its equivalent wavevectors together. The modes nearest Γ also stand for the longer waves that the mesh misses, so their shares, and those of the lowest frequencies, depend on the mesh. The four-phonon rates are sampled at random, so the lifetime and share of a mode that is scattered mostly that way can be far off.", "Tunnelling between branches is in the conductivity, and is left out of the shares of the heat and of the medians.", "An element's sites are numbered in the order in which the structure lists them.", "Wavevectors q are in the reciprocal axes of the conventional cell.", "The values leave out spin–orbit coupling.", "The remaining notes are on the crystal's structure and ground state.", "The gap in r²SCAN is typically 20 to 30% too narrow, by our tests."], "values": {"conductivity_W_per_m_K": 3.2, "conductivity_by_axis_W_per_m_K": {"a": 4.0, "b": 3.1, "c": 2.5}, "isotopically_pure_conductivity_W_per_m_K": 3.2, "conductivity_in_100_nm_grains_W_per_m_K": 2.6, "conductivity_by_axis_within_one_100_nm_grain_W_per_m_K": {"a": 3.5, "b": 2.4, "c": 2.0}, "frequency_below_which_heat_is_carried_in_100_nm_grains_cm-1": {"50%": 79, "90%": 292}, "percent_of_heat_by_the_lowest_three_branches_in_100_nm_grains": 39, "lattice_thermal_diffusivity_mm2_per_s": 1.4, "isochoric_heat_capacity_MJ_per_m3_K": 2.36, "heat_carriers": {"median_free_path_nm": 13, "median_speed_km_per_s": 2.8, "median_lifetime_ps": 5.6, "percent_of_heat_capacity_that_carries_half_the_heat": 1.4}, "frequency_below_which_heat_is_carried_cm-1": {"50%": 65, "90%": 268}, "percent_of_heat_by_frequency_cm-1": {"0 to 50": 33, "50 to 100": 31, "100 to 150": 7, "150 to 200": 11, "200 to 250": 5, "250 to 300": 6, "300 to 350": 3, "over 350": 4}, "percent_of_heat_by_branch": {"1": 17, "2": 21, "3": 7, "4": 13, "5": 2, "6": 1, "7 to 102": 39}, "modes_that_carry_the_most_heat": [{"branch": 2, "at": "q = (0, 1/3, 0)", "equivalent_wavevectors": 2, "frequency_cm-1": 44, "speed_km_per_s": 3.7, "lifetime_ps": 30, "percent_of_heat": 5.4}, {"branch": 2, "at": "q = (1/7, 1/3, 0)", "equivalent_wavevectors": 4, "frequency_cm-1": 46, "speed_km_per_s": 3.5, "lifetime_ps": 13, "percent_of_heat": 3.1}, {"branch": 2, "at": "q = (0, 0, 1/3)", "equivalent_wavevectors": 2, "frequency_cm-1": 35, "speed_km_per_s": 3.7, "lifetime_ps": 21, "percent_of_heat": 3.1}, {"branch": 1, "at": "q = (1/7, 0, 1/3)", "equivalent_wavevectors": 4, "frequency_cm-1": 39, "speed_km_per_s": 3.4, "lifetime_ps": 15, "percent_of_heat": 3.0}, {"branch": 1, "at": "q = (1/7, 1/3, 1/3)", "equivalent_wavevectors": 8, "frequency_cm-1": 47, "speed_km_per_s": 3.4, "lifetime_ps": 7.4, "percent_of_heat": 2.9}, {"branch": 4, "at": "q = (0, 0, 1/3)", "equivalent_wavevectors": 2, "frequency_cm-1": 56, "speed_km_per_s": 5.1, "lifetime_ps": 10, "percent_of_heat": 2.8}, {"branch": 4, "at": "q = (1/7, 1/3, 0)", "equivalent_wavevectors": 4, "frequency_cm-1": 68, "speed_km_per_s": 4.1, "lifetime_ps": 8.0, "percent_of_heat": 2.7}, {"branch": 4, "at": "q = (0, 1/3, 0)", "equivalent_wavevectors": 2, "frequency_cm-1": 65, "speed_km_per_s": 4.8, "lifetime_ps": 8.8, "percent_of_heat": 2.6}], "heat_capacity_weighted_anharmonic_linewidth_percent_of_frequency": 2.5, "cubic_forces_at_classical_thermal_displacements_percent_of_harmonic": 14, "four_phonon_percent_of_heat_carrying_phonons_scattering": 20, "tunnelling_percent_of_conductivity": 13}, "structure": {"cell": {"a": 6.184, "b": 10.406, "c": 12.959}, "sites": [["Ba", "8f", 0, 0.1628, 0.435], ["Mg", "8e", 0.25, 0.4138, 0.25], ["B", "8f", 0, 0.1611, 0.1976], ["Te", "4a", 0, 0, 0], ["O", "8f", 0, 0.0495, 0.2525], ["O", "8f", 0, 0.1582, 0.0891], ["O", "8f", 0, 0.2209, 0.7427], ["O", "16g", 0.2203, 0.079, 0.9185]], "relaxed_in": "r²SCAN", "starting_structure": "a calculated one from the Open Quantum Materials Database"}, "ground_state": {"method": "r²SCAN", "program": "dft", "energy_above_hull_meV_per_atom": 0, "magnetic_order": "none"}, "notes_on_the_results": {"notes": ["The conductivity would be 30% higher without four-phonon scattering, and 1% lower in the relaxation-time approximation.", "Our own correction for the longest sound waves, which phono3py's mesh samples poorly, gives 14% of the conductivity.", "The grains' walls are taken to scatter every phonon. The conductivity in grains includes 0.40 W/(m K) of tunnelling, which was calculated again with the walls' scattering added to the modes' widths. The values by axis within one grain include tunnelling.", "Tunnelling isn't calculated again for the mean values without four-phonon scattering and with one isotope of each element, but is held at 0.40 W/(m K).", "By the fitted force constants, the lowest optical mode at Γ is 52 cm⁻¹, moving the atoms mostly along a, with 67% of its kinetic energy on Ba, 19% on Te and 13% on O; and the lowest mode of the waves that double the cell, at q = (0, 0, 1/2), is 28 cm⁻¹, moving the atoms mostly along a, with 43% of its kinetic energy on Ba, 30% on O (13% on O4) and 17% on Te. Under 40 cm⁻¹ the fit can be off by tens of cm⁻¹, and can hide a weak instability. A mode can be low because its atoms are heavy, so these shares needn't show which atom is held most loosely.", "A separate calculation of its harmonic spectrum, by frozen waves, found no imaginary mode at its own wavevectors."]}, "run_times": {"this_property": ["Drawing of randomly displaced supercells: 3 s on 4 vCPUs (AMD EPYC).", "r²SCAN single point, 48 runs: from 7 s (102 atoms, 2 k-points) to 42 s (170 atoms, 6 k-points) on 16 vCPUs (AMD EPYC), summing to 13 min.", "r²SCAN DFPT permittivity and Born charges with their ground state (34 atoms, 24 k-points, further k-points of its own for the field's response): 20 s on 16 vCPUs (AMD EPYC).", "phono3py and FourPhonon, phonon Boltzmann transport with three-phonon scattering and randomly sampled four-phonon processes, after a fit of force constants to given forces (34 atoms, 126 three-phonon q-points): 8.1 min on 16 vCPUs (AMD EPYC).", "Together these used 5.6 vCPU-hours."]}}